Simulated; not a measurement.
{"formula": "RuBr2F", "space_group": "Immm", "property": "one free layer's structure and bands, and the energy to peel it off the crystal", "method": {"name": "r²SCAN+rVV10", "program": "dft", "known_error": "Layers with moments or a Hubbard U are all but untested against measurement, and in our tests of r²SCAN+rVV10 on others its exfoliation energies lay within the wide scatter of measurements for three crystals and 35% under the one measurement for a fourth, and of gapless layers only graphene has been compared, whose work function it put 0.3 eV too low."}, "notes": ["The layer's values leave out spin–orbit coupling.", "The free layer keeps the order of spins that it has within the crystal, and no other was tried.", "Without a Hubbard U, r²SCAN can turn an insulating oxide or halide with moments into a metal, so the real layer may have a gap.", "The shortest contact between the crystal's layers is Br–Br.", "The layer was relaxed with about 14 Å of vacuum between its images, keeping its symmetry, and wasn't tested for distortions or unstable vibrations. Its cell is converged to about 0.3% by its stress, with any steps made between relaxations in fixed cells.", "The space group and the ground state are the bulk crystal's, as are the sizes of the errors in the later notes, though their warnings about the method hold for the layer too.", "The remaining notes are on the crystal's structure and ground state.", "Without a U, r²SCAN+rVV10 can turn an insulating oxide or halide with moments into a metal.", "r²SCAN+rVV10 can give a metal moments that are too large, or that the real one lacks, and can choose the wrong order."], "caution": "The crystal's structure or ground state is in some doubt; see the notes after the results.", "structure": {"free_layer": {"layer_group_in_its_standard_setting": "pmmm", "cell": {"a": 3.653, "b": 3.971, "gamma": 90.0}, "columns": ["element", "x", "y", "height_Å", "moment_within_its_sphere_μB"], "atoms": [["Ru", 0.0, 0.0, 0.0, 0.6], ["Br", 0.5, 0.0, -1.696, 0.03], ["Br", 0.5, 0.0, 1.696, 0.03], ["F", 0.0, 0.5, 0.0, 0.09]], "relaxed_in": "r²SCAN+rVV10"}, "bulk_crystal": {"cell": {"a": 3.676, "b": 3.971, "c": 11.855}, "sites": [["Ru", "2a", 0, 0, 0], ["Br", "4j", 0.5, 0, 0.1421], ["F", "2d", 0.5, 0, 0.5]], "relaxed_in": "r²SCAN+rVV10", "starting_structure": "a calculated one from the Alexandria database"}}, "values": {"exfoliation_energy_meV_per_Å2": 16.7, "exfoliation_energy_meV_per_atom": 61, "layer_band_gap_eV": 0.0, "layer_states_at_fermi_level_per_eV_per_atom": 0.57, "layer_gap_of_one_spin_eV": 1.16, "layer_work_function_eV": 5.46, "layer_magnetic_order": "ferromagnetic", "layer_net_moment_μB_per_formula_unit": 1.0, "layer_thickness_between_outermost_nuclei_Å": 3.39, "layer_strain_when_freed_percent": {"least": -0.6, "greatest": 0.0}, "layer_spacing_in_the_crystal_Å": 5.93, "shortest_contact_between_layers_Å": 3.72}, "ground_state": {"method": "r²SCAN+rVV10", "program": "dft", "energy_above_hull_meV_per_atom": 37, "magnetic_order": "ferromagnetic", "kind_of_order_is_decided_in_this_method": false}, "notes_on_the_results": {"notes": ["The layer is a half-metal, whose Fermi level lies in the gap of one spin.", "The remaining notes are on the crystal's structure and ground state.", "The magnetic order is undecided, since the lowest states are too close to rank with confidence.", "The ground state leaves out spin–orbit coupling, which is strong on Ru, and can change or remove the moments, and with them the order and any gap."]}, "run_times": {"this_property": ["r²SCAN+rVV10 single point, 3 runs (4 atoms, 2,310 k-points, spin-polarised): 33 to 38 s each on 16 vCPUs (Intel Xeon), summing to 1.8 min.", "r²SCAN+rVV10 single point, 2 runs (4 atoms, 210 k-points, spin-polarised, cell with vacuum): 29 to 34 s each on 4 vCPUs (Intel Xeon).", "r²SCAN+rVV10 relaxation in a fixed cell, 4 runs (4 atoms, 210 k-points, spin-polarised, cell with vacuum): from 8 s to 15 s (both of those: 3 steps) on 16 vCPUs, summing to 46 s.", "r²SCAN+rVV10 single point with band energies (4 atoms, 210 k-points, bands at 186 k-points, spin-polarised, cell with vacuum): 9 s on 16 vCPUs (AMD EPYC).", "r²SCAN+rVV10 single point with band energies (4 atoms, 210 k-points, bands at 30 k-points, spin-polarised, cell with vacuum): 34 s on 4 vCPUs (Intel Xeon).", "Together these used 49 vCPU-minutes."]}}